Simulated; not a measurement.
{"formula": "Cu2Ag", "space_group": "I4/mmm", "property": "electric field gradients and quadrupole couplings", "method": {"name": "r²SCAN", "program": "dft", "known_error": "In our tests on 74 crystals, 83 quadrupole couplings of various elements lay typically 10% from the measured ones, and within 25% four times in five, though small ones can be far off."}, "notes": ["The gradients are for atoms at rest. Vzz is the tensor's principal value of largest size. A coupling is the size of eQVzz/h, for the isotope's tabulated quadrupole moment Q (Stone, IAEA, INDC(NDS)-0833, 2021). A site's number counts its element's sites in the structure's order."], "caution": "Some of these results are doubtful; see the notes after them.", "values": {"sites": {"Cu1": {"Vzz_1e21_V_per_m2": -0.15, "asymmetry": 0.0, "Vzz_axis": "along c", "isotope": "63Cu", "quadrupole_coupling_size_MHz": 0.81, "highest_NQR_line_MHz": 0.405}, "Cu2": {"Vzz_1e21_V_per_m2": -0.1, "asymmetry": 0.0, "Vzz_axis": "along c", "isotope": "63Cu", "quadrupole_coupling_size_MHz": 0.521, "highest_NQR_line_MHz": 0.261}, "Cu3": {"Vzz_1e21_V_per_m2": 0.3, "asymmetry": 0.0, "Vzz_axis": "along c", "isotope": "63Cu", "quadrupole_coupling_size_MHz": 1.61, "highest_NQR_line_MHz": 0.803}, "Ag1": {"Vzz_1e21_V_per_m2": null}, "Ag2": {"Vzz_1e21_V_per_m2": -0.07, "asymmetry": 0.0}}}, "structure": {"cell": {"a": 2.842, "c": 29.895}, "sites": [["Cu", "4e", 0, 0, 0.1309], ["Cu", "4e", 0, 0, 0.2262], ["Cu", "4e", 0, 0, 0.3214], ["Ag", "2a", 0, 0, 0], ["Ag", "4e", 0, 0, 0.4292]], "relaxed_in": "r²SCAN", "starting_structure": "a calculated one from the Open Quantum Materials Database"}, "ground_state": {"method": "r²SCAN", "program": "dft", "energy_above_hull_meV_per_atom": 52, "magnetic_order": "none"}, "notes_on_the_results": {"notes": ["In 10²¹ V/m², Vzz comes out as −0.13 (asymmetry 0.00) at Ag1. That isn't given as a value, since it changes much with the k-points.", "At Cu1, a coarser mesh of k-points changes the gradient by 6%.", "At Cu2, a coarser mesh of k-points changes the gradient by 7%.", "At Cu3, a coarser mesh of k-points changes the gradient by 5%.", "By Löwdin's projections, Cu1's d orbitals hold 9.82 electrons, and dxy + dx²−y² − (dxz + dyz)/2 − dz² is 0.00, with z along the axis of Vzz; Cu2's d orbitals hold 9.80 electrons, and dxy + dx²−y² − (dxz + dyz)/2 − dz² is 0.00, with z along the axis of Vzz; Cu3's d orbitals hold 9.81 electrons, and dxy + dx²−y² − (dxz + dyz)/2 − dz² is 0.00, with z along the axis of Vzz. These counts move charge from anions to cations, so they compare only between sites with like neighbours, and to about 0.03 electron. A positive imbalance makes Vzz more positive, but uneven p orbitals, which aren't counted, often outweigh it.", "At Ag2, a coarser mesh of k-points may change the gradient by up to a quarter, or by 0.04 × 10²¹ V/m² where it is small."]}, "run_times": {"this_property": ["r²SCAN single point with electric field gradients, 2 runs (9 atoms): 15 s (2,048 k-points) and 17 s (3,200 k-points) on 16 vCPUs (AMD EPYC).", "r²SCAN single point (9 atoms, 784 k-points): 41 s on 4 vCPUs (AMD EPYC).", "Together these used 11 vCPU-minutes."]}}